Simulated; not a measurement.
{"formula": "HfZrMo4", "space_group": "F-43m", "property": "electric field gradients and quadrupole couplings", "method": {"name": "r²SCAN", "program": "dft", "known_error": "In our tests on 74 crystals, 83 quadrupole couplings of various elements lay typically 10% from the measured ones, and within 25% four times in five, though small ones can be far off."}, "notes": ["The gradients are for atoms at rest. Vzz is the tensor's principal value of largest size. A coupling is the size of eQVzz/h, for the isotope's tabulated quadrupole moment Q (Stone, IAEA, INDC(NDS)-0833, 2021).", "Spin–orbit coupling is left out, which can move the gradients at and beside Hf. In our tests it moved some heavy elements' by next to nothing, and Bi's in Bi₂Se₃ by over half."], "values": {"sites": {"Hf": {"Vzz_1e21_V_per_m2": 0.0}, "Zr": {"Vzz_1e21_V_per_m2": 0.0}, "Mo": {"Vzz_1e21_V_per_m2": 0.92, "asymmetry": 0.0, "Vzz_axis": "along ⟨111⟩", "isotope": "95Mo", "quadrupole_coupling_size_MHz": 0.49, "highest_NQR_line_MHz": 0.147}}}, "structure": {"cell": {"a": 7.574}, "sites": [["Hf", "4a", 0, 0, 0], ["Zr", "4c", 0.25, 0.25, 0.25], ["Mo", "16e", 0.625, 0.625, 0.625]], "relaxed_in": "r²SCAN", "starting_structure": "a calculated one from the Materials Project"}, "ground_state": {"method": "r²SCAN", "program": "dft", "energy_above_hull_meV_per_atom": 1, "magnetic_order": "none"}, "notes_on_the_results": {"notes": ["Among the atoms of Mo, Vzz lies along 4 different directions.", "By Löwdin's projections, Mo's d orbitals hold 5.34 electrons, and dxy + dx²−y² − (dxz + dyz)/2 − dz² is 0.00, with z along the axis of Vzz. These counts move charge from anions to cations, so they compare only between sites with like neighbours, and to about 0.03 electron. A positive imbalance makes Vzz more positive, but uneven p orbitals, which aren't counted, often outweigh it."]}, "run_times": {"this_property": ["r²SCAN single point with electric field gradients, 2 runs (6 atoms): 14 s (12×12×12 k-mesh) and 28 s (15×15×15 k-mesh) on 4 vCPUs (AMD EPYC).", "r²SCAN single point (6 atoms, 9×9×9 k-mesh): 11 s on 4 vCPUs (AMD EPYC).", "Together these used 3.5 vCPU-minutes."]}}